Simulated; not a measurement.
{"material": "amorphous Lu₀.₇Hf₀.₃O₁.₆₅ on GaN", "family": "amorphous insulators on GaN and silicon carbide", "design": {"channel": "GaN", "host": "Lu", "guest": "Hf", "share": 0.3, "nitrogen": 0}, "what": "one periodic stack of partly crystallised Lu₀.₇Hf₀.₃O₁.₆₅ and GaN(0001), with two interfaces", "formula": "Ga120Hf12Lu28H18N120O75", "method": "Quenched from the melt with the learned potential PET-MAD, and partly relaxed in r²SCAN with the channel's inner planes held. The barriers use this stack's line-up, HSE06 edges for the channel, and dielectric-dependent PBE0 edges for the vibrating glass. The channel is two mirrored halves, whose backs are capped with hydrogen and face each other across a gap.", "check_against_measurements": {"summary": "Barriers for holes were compared with 18 photoemission values from three groups, mostly of simple oxides on GaN. A change of insulator within one group's values was 0.63 eV off, against 1.03 eV for predicting no change, but among the metal oxides alone it was hardly better than predicting no change. Barriers for electrons failed the same check (1.6 eV off, no better than no change), and oxynitrides, the interface's own dipole and the other properties are unchecked.", "properties": {"barrier for holes": {"bar": "missed, with an error in a change of 0.63 eV, where 0.5 was allowed and predicting no change gives 1.03", "least_change_taken_as_resolved": "0.65 eV"}}, "failed": {"barrier for electrons": "an error in a change of 1.63 eV, against a bar of 0.50 and 1.60 for predicting no change"}}, "known_limit": "Against 12 measured cases on GaN and SiC, ten of this method's conduction edges were within about 0.8 eV, as often high as low. MgO's was about 3 eV too low, and that of an oxide of Al and Ti 1.5 eV too high. So a change in the barrier for electrons between insulators was no better than predicting none.", "caveats": ["By our own rule, a cell is partly crystallised if its cations' strongest Bragg peak is over half a perfect crystal's. Glassy ones have 0.15 to 0.4 of it, and some lie between.", "The hybrid's gaps of these glasses can miss those of real films by about 2 eV either way. Silica's is 9.9 eV against a measured 8.9 (Afanas'ev and Stesmans, 2000), and MgO's barriers on GaN are 2.3 eV for holes and 0.1 for electrons, against a measured 1.2 and 2.8 (Supardan and colleagues, 2019)."], "quench_ps": 13.8, "partly_crystallised": true, "strongest_bragg_peak_of_the_cations": 0.661, "barriers_ev": {"electrons": 1.378, "holes": 1.263}, "r2scan_gap_at_one_k_point_ev": 2.196, "largest_force_left_ev_angstrom": 0.107, "structure_from_learned_potential": {"lattice_angstrom": [[9.567, 5.524, 0.0], [-9.567, 5.524, 0.0], [0.0, 0.0, 44.871]], "sites_fractional": [["Ga", 0.9911, 0.5027, 0.6262], ["Ga", 0.1653, 0.8291, 0.6243], ["Ga", 0.9976, 0.998, 0.6235], ["Ga", 0.1604, 0.3372, 0.6279], ["Ga", 0.3303, 0.6639, 0.6249], ["Ga", 0.3252, 0.1624, 0.6268], ["Ga", 0.4918, 0.4956, 0.6269], ["Ga", 0.6615, 0.8322, 0.6172], ["Ga", 0.495, 0.0007, 0.6258], ["Ga", 0.6645, 0.3382, 0.6262], ["Ga", 0.8294, 0.6704, 0.6228], ["Ga", 0.8288, 0.1684, 0.6268], ["N", 0.1626, 0.6616, 0.6108], ["N", 0.3299, 0.9998, 0.6107], ["N", 0.1631, 0.1711, 0.6118], ["N", 0.3277, 0.4964, 0.6112], ["N", 0.4956, 0.8342, 0.6102], ["N", 0.494, 0.3301, 0.612], ["N", 0.6565, 0.6626, 0.6101], ["N", 0.8296, 0.0008, 0.6109], ["N", 0.6634, 0.1691, 0.6122], ["N", 0.8274, 0.5015, 0.6099], ["N", 0.0001, 0.8335, 0.6098], ["N", 0.9941, 0.335, 0.6123], ["Ga", 0.1657, 0.6655, 0.5674], ["Ga", 0.333, 0.0006, 0.5675], ["Ga", 0.1676, 0.1687, 0.568], ["Ga", 0.3324, 0.4988, 0.5679], ["Ga", 0.4974, 0.8335, 0.5664], ["Ga", 0.4992, 0.3325, 0.5682], ["Ga", 0.6649, 0.664, 0.5663], ["Ga", 0.8347, 0.0022, 0.5666], ["Ga", 0.6665, 0.1675, 0.5682], ["Ga", 0.8328, 0.4993, 0.5671], ["Ga", 0.0008, 0.8335, 0.5668], ["Ga", 0.0001, 0.3341, 0.5683], ["N", 0.0, 0.5, 0.5532], ["N", 0.1667, 0.8333, 0.5532], ["N", 0.0, 0.0, 0.5532], ["N", 0.1667, 0.3333, 0.5532], ["N", 0.3333, 0.6667, 0.5532], ["N", 0.3333, 0.1667, 0.5532], ["N", 0.5, 0.5, 0.5532], ["N", 0.6667, 0.8333, 0.5532], ["N", 0.5, 0.0, 0.5532], ["N", 0.6667, 0.3333, 0.5532], ["N", 0.8333, 0.6667, 0.5532], ["N", 0.8333, 0.1667, 0.5532], ["Ga", 0.0, 0.5, 0.5095], ["Ga", 0.1667, 0.8333, 0.5095], ["Ga", 0.0, 0.0, 0.5095], ["Ga", 0.1667, 0.3333, 0.5095], ["Ga", 0.3333, 0.6667, 0.5095], ["Ga", 0.3333, 0.1667, 0.5095], ["Ga", 0.5, 0.5, 0.5095], ["Ga", 0.6667, 0.8333, 0.5095], ["Ga", 0.5, 0.0, 0.5095], ["Ga", 0.6667, 0.3333, 0.5095], ["Ga", 0.8333, 0.6667, 0.5095], ["Ga", 0.8333, 0.1667, 0.5095], ["N", 0.1667, 0.6667, 0.4953], ["N", 0.3333, 1.0, 0.4953], ["N", 0.1667, 0.1667, 0.4953], ["N", 0.3333, 0.5, 0.4953], ["N", 0.5, 0.8333, 0.4953], ["N", 0.5, 0.3333, 0.4953], ["N", 0.6667, 0.6667, 0.4953], ["N", 0.8333, 1.0, 0.4953], ["N", 0.6667, 0.1667, 0.4953], ["N", 0.8333, 0.5, 0.4953], ["N", 0.0, 0.8333, 0.4953], ["N", 1.0, 0.3333, 0.4953], ["Ga", 0.1667, 0.6667, 0.4517], ["Ga", 0.3333, 1.0, 0.4517], ["Ga", 0.1667, 0.1667, 0.4517], ["Ga", 0.3333, 0.5, 0.4517], ["Ga", 0.5, 0.8333, 0.4517], ["Ga", 0.5, 0.3333, 0.4517], ["Ga", 0.6667, 0.6667, 0.4517], ["Ga", 0.8333, 1.0, 0.4517], ["Ga", 0.6667, 0.1667, 0.4517], ["Ga", 0.8333, 0.5, 0.4517], ["Ga", 0.0, 0.8333, 0.4517], ["Ga", 1.0, 0.3333, 0.4517], ["N", 0.0, 0.5, 0.4374], ["N", 0.1667, 0.8333, 0.4374], ["N", 0.0, 0.0, 0.4374], ["N", 0.1667, 0.3333, 0.4374], ["N", 0.3333, 0.6667, 0.4374], ["N", 0.3333, 0.1667, 0.4374], ["N", 0.5, 0.5, 0.4374], ["N", 0.6667, 0.8333, 0.4374], ["N", 0.5, 0.0, 0.4374], ["N", 0.6667, 0.3333, 0.4374], ["N", 0.8333, 0.6667, 0.4374], ["N", 0.8333, 0.1667, 0.4374], ["Ga", 0.0, 0.5, 0.3938], ["Ga", 0.1667, 0.8333, 0.3938], ["Ga", 0.0, 0.0, 0.3938], ["Ga", 0.1667, 0.3333, 0.3938], ["Ga", 0.3333, 0.6667, 0.3938], ["Ga", 0.3333, 0.1667, 0.3938], ["Ga", 0.5, 0.5, 0.3938], ["Ga", 0.6667, 0.8333, 0.3938], ["Ga", 0.5, 0.0, 0.3938], ["Ga", 0.6667, 0.3333, 0.3938], ["Ga", 0.8333, 0.6667, 0.3938], ["Ga", 0.8333, 0.1667, 0.3938], ["N", 0.1667, 0.6667, 0.3795], ["N", 0.3333, 1.0, 0.3795], ["N", 0.1667, 0.1667, 0.3795], ["N", 0.3333, 0.5, 0.3795], ["N", 0.5, 0.8333, 0.3795], ["N", 0.5, 0.3333, 0.3795], ["N", 0.6667, 0.6667, 0.3795], ["N", 0.8333, 1.0, 0.3795], ["N", 0.6667, 0.1667, 0.3795], ["N", 0.8333, 0.5, 0.3795], ["N", 0.0, 0.8333, 0.3795], ["N", 1.0, 0.3333, 0.3795], ["H", 0.3333, 1.0, 0.3568], ["H", 0.1667, 0.1667, 0.3568], ["H", 0.3333, 0.5, 0.3568], ["H", 0.5, 0.8333, 0.3568], ["H", 0.6667, 0.6667, 0.3568], ["H", 0.6667, 0.1667, 0.3568], ["H", 0.8333, 0.5, 0.3568], ["H", 0.0, 0.8333, 0.3568], ["H", 1.0, 0.3333, 0.3568], ["Ga", 0.0077, 0.502, 0.998], ["Ga", 0.1712, 0.8322, 0.9988], ["Ga", 0.9987, 0.9969, 0.9999], ["Ga", 0.1767, 0.3336, 0.001], ["Ga", 0.3405, 0.6656, 0.0012], ["Ga", 0.3358, 0.1667, 0.0003], ["Ga", 0.5106, 0.5013, 0.0023], ["Ga", 0.668, 0.8344, 0.9999], ["Ga", 0.5014, 0.0028, 0.0003], ["Ga", 0.673, 0.3352, 0.9992], ["Ga", 0.8395, 0.666, 0.9996], ["Ga", 0.8347, 0.1649, 0.9992], ["N", 0.1718, 0.6667, 0.0136], ["N", 0.3342, 0.9983, 0.0142], ["N", 0.1671, 0.1634, 0.0144], ["N", 0.3404, 0.5004, 0.0156], ["N", 0.5028, 0.8358, 0.0143], ["N", 0.5046, 0.3309, 0.0147], ["N", 0.6754, 0.6721, 0.0146], ["N", 0.8347, 0.0007, 0.0143], ["N", 0.6711, 0.1678, 0.0141], ["N", 0.8406, 0.4998, 0.0138], ["N", 0.006, 0.8331, 0.014], ["N", 0.0043, 0.3327, 0.0123], ["Ga", 0.1669, 0.6668, 0.0575], ["Ga", 0.3331, 0.9993, 0.0577], ["Ga", 0.1666, 0.1658, 0.0578], ["Ga", 0.3342, 0.5001, 0.0585], ["Ga", 0.5007, 0.834, 0.0579], ["Ga", 0.5007, 0.3325, 0.058], ["Ga", 0.6684, 0.6681, 0.058], ["Ga", 0.8336, 0.0003, 0.0577], ["Ga", 0.6675, 0.1672, 0.0576], ["Ga", 0.8344, 0.5001, 0.0574], ["Ga", 0.001, 0.8333, 0.0575], ["Ga", 0.0002, 0.3334, 0.057], ["N", 0.0, 0.5, 0.0721], ["N", 0.1667, 0.8333, 0.0721], ["N", 0.0, 0.0, 0.0721], ["N", 0.1667, 0.3333, 0.0721], ["N", 0.3333, 0.6667, 0.0721], ["N", 0.3333, 0.1667, 0.0721], ["N", 0.5, 0.5, 0.0721], ["N", 0.6667, 0.8333, 0.0721], ["N", 0.5, 0.0, 0.0721], ["N", 0.6667, 0.3333, 0.0721], ["N", 0.8333, 0.6667, 0.0721], ["N", 0.8333, 0.1667, 0.0721], ["Ga", 0.0, 0.5, 0.1158], ["Ga", 0.1667, 0.8333, 0.1158], ["Ga", 0.0, 0.0, 0.1158], ["Ga", 0.1667, 0.3333, 0.1158], ["Ga", 0.3333, 0.6667, 0.1158], ["Ga", 0.3333, 0.1667, 0.1158], ["Ga", 0.5, 0.5, 0.1158], ["Ga", 0.6667, 0.8333, 0.1158], ["Ga", 0.5, 0.0, 0.1158], ["Ga", 0.6667, 0.3333, 0.1158], ["Ga", 0.8333, 0.6667, 0.1158], ["Ga", 0.8333, 0.1667, 0.1158], ["N", 0.1667, 0.6667, 0.13], ["N", 0.3333, 1.0, 0.13], ["N", 0.1667, 0.1667, 0.13], ["N", 0.3333, 0.5, 0.13], ["N", 0.5, 0.8333, 0.13], ["N", 0.5, 0.3333, 0.13], ["N", 0.6667, 0.6667, 0.13], ["N", 0.8333, 1.0, 0.13], ["N", 0.6667, 0.1667, 0.13], ["N", 0.8333, 0.5, 0.13], ["N", 0.0, 0.8333, 0.13], ["N", 1.0, 0.3333, 0.13], ["Ga", 0.1667, 0.6667, 0.1736], ["Ga", 0.3333, 1.0, 0.1736], ["Ga", 0.1667, 0.1667, 0.1736], ["Ga", 0.3333, 0.5, 0.1736], ["Ga", 0.5, 0.8333, 0.1736], ["Ga", 0.5, 0.3333, 0.1736], ["Ga", 0.6667, 0.6667, 0.1736], ["Ga", 0.8333, 1.0, 0.1736], ["Ga", 0.6667, 0.1667, 0.1736], ["Ga", 0.8333, 0.5, 0.1736], ["Ga", 0.0, 0.8333, 0.1736], ["Ga", 1.0, 0.3333, 0.1736], ["N", 0.0, 0.5, 0.1879], ["N", 0.1667, 0.8333, 0.1879], ["N", 0.0, 0.0, 0.1879], ["N", 0.1667, 0.3333, 0.1879], ["N", 0.3333, 0.6667, 0.1879], ["N", 0.3333, 0.1667, 0.1879], ["N", 0.5, 0.5, 0.1879], ["N", 0.6667, 0.8333, 0.1879], ["N", 0.5, 0.0, 0.1879], ["N", 0.6667, 0.3333, 0.1879], ["N", 0.8333, 0.6667, 0.1879], ["N", 0.8333, 0.1667, 0.1879], ["Ga", 0.0, 0.5, 0.2315], ["Ga", 0.1667, 0.8333, 0.2315], ["Ga", 0.0, 0.0, 0.2315], ["Ga", 0.1667, 0.3333, 0.2315], ["Ga", 0.3333, 0.6667, 0.2315], ["Ga", 0.3333, 0.1667, 0.2315], ["Ga", 0.5, 0.5, 0.2315], ["Ga", 0.6667, 0.8333, 0.2315], ["Ga", 0.5, 0.0, 0.2315], ["Ga", 0.6667, 0.3333, 0.2315], ["Ga", 0.8333, 0.6667, 0.2315], ["Ga", 0.8333, 0.1667, 0.2315], ["N", 0.1667, 0.6667, 0.2458], ["N", 0.3333, 1.0, 0.2458], ["N", 0.1667, 0.1667, 0.2458], ["N", 0.3333, 0.5, 0.2458], ["N", 0.5, 0.8333, 0.2458], ["N", 0.5, 0.3333, 0.2458], ["N", 0.6667, 0.6667, 0.2458], ["N", 0.8333, 1.0, 0.2458], ["N", 0.6667, 0.1667, 0.2458], ["N", 0.8333, 0.5, 0.2458], ["N", 0.0, 0.8333, 0.2458], ["N", 1.0, 0.3333, 0.2458], ["H", 0.3333, 1.0, 0.2685], ["H", 0.1667, 0.1667, 0.2685], ["H", 0.3333, 0.5, 0.2685], ["H", 0.5, 0.8333, 0.2685], ["H", 0.6667, 0.6667, 0.2685], ["H", 0.6667, 0.1667, 0.2685], ["H", 0.8333, 0.5, 0.2685], ["H", 0.0, 0.8333, 0.2685], ["H", 1.0, 0.3333, 0.2685], ["O", 0.9179, 0.3587, 0.9031], ["Lu", 0.748, 0.2659, 0.873], ["Lu", 0.1556, 0.9958, 0.9358], ["O", 0.3095, 0.1416, 0.6682], ["Lu", 0.5079, 0.2185, 0.9309], ["O", 0.8685, 0.6205, 0.8374], ["O", 0.5282, 0.5106, 0.962], ["Lu", 0.9865, 0.7536, 0.8733], ["O", 0.1795, 0.8192, 0.6647], ["O", 0.1863, 0.6174, 0.7186], ["O", 0.6615, 0.3697, 0.8977], ["O", 0.8129, 0.6861, 0.6623], ["Hf", 0.1314, 0.9366, 0.8127], ["O", 0.803, 0.6434, 0.9006], ["Lu", 0.4464, 0.2579, 0.8128], ["O", 0.9749, 0.8599, 0.7788], ["O", 0.6983, 0.7496, 0.7628], ["Lu", 0.599, 0.5155, 0.8828], ["O", 0.2753, 0.0849, 0.7814], ["O", 0.6691, 0.367, 0.6677], ["O", 0.2082, 0.8522, 0.8446], ["O", 0.9611, 0.9, 0.8385], ["Lu", 0.0166, 0.2912, 0.8196], ["Lu", 0.957, 0.5346, 0.8087], ["O", 0.3426, 0.6306, 0.8541], ["O", 0.5499, 0.1719, 0.8424], ["Lu", 0.6502, 0.0945, 0.6984], ["Hf", 0.8113, 0.5526, 0.6897], ["O", 0.1915, 0.3508, 0.849], ["O", 0.8299, 0.1613, 0.668], ["O", 0.5939, 0.0985, 0.9027], ["Hf", 0.2631, 0.2383, 0.8756], ["O", 0.4683, 0.6553, 0.7299], ["O", 0.076, 0.1866, 0.8964], ["O", 0.5078, 0.9036, 0.8449], ["O", 0.075, 0.0475, 0.7254], ["Lu", 0.9076, 0.015, 0.8716], ["O", 0.5064, 0.9233, 0.7268], ["O", 0.1407, 0.3505, 0.6702], ["O", 0.3609, 0.3568, 0.7258], ["O", 0.0614, 0.2877, 0.7301], ["Hf", 0.6551, 0.0075, 0.9358], ["O", 0.6671, 0.853, 0.9583], ["O", 0.8295, 0.1554, 0.9558], ["O", 0.8729, 0.3185, 0.784], ["O", 0.2381, 0.8983, 0.7254], ["O", 0.5414, 0.1905, 0.7213], ["Lu", 0.3379, 0.5116, 0.6958], ["Hf", 0.5214, 0.7708, 0.8764], ["O", 0.6529, 0.4724, 0.7244], ["Lu", 0.5159, 0.5212, 0.756], ["O", 0.3879, 0.8138, 0.9033], ["Hf", 0.8879, 0.878, 0.742], ["Lu", 0.3085, 0.7487, 0.8159], ["O", 0.3086, 0.0896, 0.8984], ["O", 0.3477, 0.6542, 0.9597], ["O", 0.4399, 0.382, 0.8503], ["Lu", 0.1384, 0.9545, 0.6896], ["Lu", 0.3319, 0.8078, 0.6934], ["O", 0.6857, 0.3424, 0.9582], ["Lu", 0.6344, 0.07, 0.8139], ["Hf", 0.7295, 0.3681, 0.7518], ["O", 0.8179, 0.0103, 0.7233], ["Lu", 0.4765, 0.3063, 0.6931], ["O", 0.2122, 0.5024, 0.9129], ["Hf", 0.5486, 0.821, 0.76], ["Hf", 0.8799, 0.1723, 0.7566], ["O", 0.2472, 0.1174, 0.8389], ["Lu", 0.4025, 0.9939, 0.8723], ["Lu", 0.028, 0.3038, 0.9332], ["O", 0.0163, 0.1594, 0.7842], ["O", 0.5295, 0.64, 0.9072], ["Lu", 0.4131, 0.0376, 0.7536], ["O", 0.4958, 0.9848, 0.6661], ["O", 0.3524, 0.6652, 0.6651], ["O", 0.5139, 0.0254, 0.959], ["O", 0.1834, 0.8285, 0.9556], ["O", 0.6041, 0.6764, 0.8472], ["O", 0.3245, 0.3718, 0.7894], ["Lu", 0.1193, 0.4993, 0.8714], ["O", 0.032, 0.512, 0.9559], ["O", 0.001, 0.9967, 0.6639], ["Lu", 0.0701, 0.7105, 0.745], ["O", 0.9108, 0.5173, 0.7253], ["O", 0.9256, 0.399, 0.8451], ["O", 0.9348, 0.7628, 0.7162], ["O", 0.7179, 0.9231, 0.898], ["O", 0.9862, 0.909, 0.9016], ["Lu", 0.9911, 0.1416, 0.6913], ["Lu", 0.1969, 0.2182, 0.757], ["O", 0.1506, 0.5254, 0.8137], ["O", 0.5741, 0.5005, 0.8016], ["O", 0.9805, 0.9754, 0.9591], ["O", 0.955, 0.5127, 0.6666], ["O", 0.4437, 0.67, 0.7924], ["O", 0.4492, 0.9133, 0.7853], ["O", 0.8506, 0.6633, 0.9589], ["O", 0.7159, 0.0052, 0.7768], ["O", 0.8206, 0.5461, 0.7768], ["O", 0.1347, 0.7534, 0.791], ["Hf", 0.3794, 0.498, 0.9374], ["O", 0.8056, 0.2607, 0.7264], ["Lu", 0.0175, 0.4309, 0.7029], ["Lu", 0.8058, 0.7969, 0.9332], ["Lu", 0.7677, 0.6919, 0.8083], ["O", 0.399, 0.3616, 0.9083], ["O", 0.3297, 0.1534, 0.9596], ["O", 0.0811, 0.653, 0.8977], ["Lu", 0.846, 0.4998, 0.9298], ["Hf", 0.3962, 0.5135, 0.8242], ["O", 0.2048, 0.3447, 0.9601], ["Hf", 0.2189, 0.6873, 0.9324], ["O", 0.469, 0.4736, 0.6675], ["O", 0.5808, 0.2238, 0.7806], ["O", 0.8241, 0.1218, 0.8426]]}, "structure_after_r2scan": {"lattice_angstrom": [[9.567, 5.524, 0.0], [-9.567, 5.524, 0.0], [0.0, 0.0, 44.871]], "sites_fractional": [["Ga", 0.9913, 0.5022, 0.6262], ["Ga", 0.166, 0.8282, 0.6244], ["Ga", 0.9978, 0.9971, 0.6236], ["Ga", 0.1604, 0.3362, 0.628], ["Ga", 0.3312, 0.6632, 0.6249], ["Ga", 0.3254, 0.1613, 0.6268], ["Ga", 0.4921, 0.4949, 0.6271], ["Ga", 0.6618, 0.8316, 0.6178], ["Ga", 0.4955, 0.9999, 0.6257], ["Ga", 0.6647, 0.3377, 0.6264], ["Ga", 0.8294, 0.6698, 0.6233], ["Ga", 0.8291, 0.168, 0.6269], ["N", 0.1632, 0.6608, 0.6108], ["N", 0.3302, 0.999, 0.6107], ["N", 0.1632, 0.1703, 0.6119], ["N", 0.328, 0.4955, 0.6112], ["N", 0.496, 0.8335, 0.6102], ["N", 0.4942, 0.3295, 0.6121], ["N", 0.657, 0.6623, 0.6103], ["N", 0.8299, 0.0005, 0.611], ["N", 0.6639, 0.1688, 0.6122], ["N", 0.8275, 0.5014, 0.6101], ["N", 0.0003, 0.8325, 0.6099], ["N", 0.9944, 0.3347, 0.6123], ["Ga", 0.1657, 0.6654, 0.5676], ["Ga", 0.333, 0.0005, 0.5677], ["Ga", 0.1677, 0.1688, 0.5682], ["Ga", 0.3323, 0.4986, 0.568], ["Ga", 0.4976, 0.8335, 0.5666], ["Ga", 0.4992, 0.3324, 0.5684], ["Ga", 0.6649, 0.664, 0.5666], ["Ga", 0.8346, 0.0021, 0.5668], ["Ga", 0.6665, 0.1675, 0.5683], ["Ga", 0.8327, 0.4994, 0.5673], ["Ga", 0.0008, 0.8332, 0.567], ["Ga", 0.0001, 0.3342, 0.5684], ["N", 0.0, 0.5, 0.5532], ["N", 0.1667, 0.8333, 0.5532], ["N", 0.0, 0.0, 0.5532], ["N", 0.1667, 0.3333, 0.5532], ["N", 0.3333, 0.6667, 0.5532], ["N", 0.3333, 0.1667, 0.5532], ["N", 0.5, 0.5, 0.5532], ["N", 0.6667, 0.8333, 0.5532], ["N", 0.5, 0.0, 0.5532], ["N", 0.6667, 0.3333, 0.5532], ["N", 0.8333, 0.6667, 0.5532], ["N", 0.8333, 0.1667, 0.5532], ["Ga", 0.0, 0.5, 0.5095], ["Ga", 0.1667, 0.8333, 0.5095], ["Ga", 0.0, 0.0, 0.5095], ["Ga", 0.1667, 0.3333, 0.5095], ["Ga", 0.3333, 0.6667, 0.5095], ["Ga", 0.3333, 0.1667, 0.5095], ["Ga", 0.5, 0.5, 0.5095], ["Ga", 0.6667, 0.8333, 0.5095], ["Ga", 0.5, 0.0, 0.5095], ["Ga", 0.6667, 0.3333, 0.5095], ["Ga", 0.8333, 0.6667, 0.5095], ["Ga", 0.8333, 0.1667, 0.5095], ["N", 0.1667, 0.6667, 0.4953], ["N", 0.3333, 1.0, 0.4953], ["N", 0.1667, 0.1667, 0.4953], ["N", 0.3333, 0.5, 0.4953], ["N", 0.5, 0.8333, 0.4953], ["N", 0.5, 0.3333, 0.4953], ["N", 0.6667, 0.6667, 0.4953], ["N", 0.8333, 1.0, 0.4953], ["N", 0.6667, 0.1667, 0.4953], ["N", 0.8333, 0.5, 0.4953], ["N", 0.0, 0.8333, 0.4953], ["N", 1.0, 0.3333, 0.4953], ["Ga", 0.1667, 0.6667, 0.4517], ["Ga", 0.3333, 1.0, 0.4517], ["Ga", 0.1667, 0.1667, 0.4517], ["Ga", 0.3333, 0.5, 0.4517], ["Ga", 0.5, 0.8333, 0.4517], ["Ga", 0.5, 0.3333, 0.4517], ["Ga", 0.6667, 0.6667, 0.4517], ["Ga", 0.8333, 1.0, 0.4517], ["Ga", 0.6667, 0.1667, 0.4517], ["Ga", 0.8333, 0.5, 0.4517], ["Ga", 0.0, 0.8333, 0.4517], ["Ga", 1.0, 0.3333, 0.4517], ["N", 0.0, 0.5, 0.4374], ["N", 0.1667, 0.8333, 0.4374], ["N", 0.0, 0.0, 0.4374], ["N", 0.1667, 0.3333, 0.4374], ["N", 0.3333, 0.6667, 0.4374], ["N", 0.3333, 0.1667, 0.4374], ["N", 0.5, 0.5, 0.4374], ["N", 0.6667, 0.8333, 0.4374], ["N", 0.5, 0.0, 0.4374], ["N", 0.6667, 0.3333, 0.4374], ["N", 0.8333, 0.6667, 0.4374], ["N", 0.8333, 0.1667, 0.4374], ["Ga", 0.0, 0.5, 0.3938], ["Ga", 0.1667, 0.8333, 0.3938], ["Ga", 0.0, 0.0, 0.3938], ["Ga", 0.1667, 0.3333, 0.3938], ["Ga", 0.3333, 0.6667, 0.3938], ["Ga", 0.3333, 0.1667, 0.3938], ["Ga", 0.5, 0.5, 0.3938], ["Ga", 0.6667, 0.8333, 0.3938], ["Ga", 0.5, 0.0, 0.3938], ["Ga", 0.6667, 0.3333, 0.3938], ["Ga", 0.8333, 0.6667, 0.3938], ["Ga", 0.8333, 0.1667, 0.3938], ["N", 0.1667, 0.6667, 0.3795], ["N", 0.3333, 1.0, 0.3795], ["N", 0.1667, 0.1667, 0.3795], ["N", 0.3333, 0.5, 0.3795], ["N", 0.5, 0.8333, 0.3795], ["N", 0.5, 0.3333, 0.3795], ["N", 0.6667, 0.6667, 0.3795], ["N", 0.8333, 1.0, 0.3795], ["N", 0.6667, 0.1667, 0.3795], ["N", 0.8333, 0.5, 0.3795], ["N", 0.0, 0.8333, 0.3795], ["N", 1.0, 0.3333, 0.3795], ["H", 0.3333, 1.0, 0.3568], ["H", 0.1667, 0.1667, 0.3568], ["H", 0.3333, 0.5, 0.3568], ["H", 0.5, 0.8333, 0.3568], ["H", 0.6667, 0.6667, 0.3568], ["H", 0.6667, 0.1667, 0.3568], ["H", 0.8333, 0.5, 0.3568], ["H", 0.0, 0.8333, 0.3568], ["H", 1.0, 0.3333, 0.3568], ["Ga", 0.0073, 0.5033, 0.998], ["Ga", 0.1715, 0.8336, 0.999], ["Ga", 0.9991, 0.9981, 0.0002], ["Ga", 0.1761, 0.3349, 0.001], ["Ga", 0.3401, 0.6668, 0.0012], ["Ga", 0.336, 0.168, 0.0005], ["Ga", 0.5095, 0.5022, 0.0022], ["Ga", 0.668, 0.8354, 0.0001], ["Ga", 0.5018, 0.0037, 0.0005], ["Ga", 0.673, 0.3363, 0.9994], ["Ga", 0.8396, 0.6673, 0.9998], ["Ga", 0.8346, 0.1659, 0.9993], ["N", 0.1718, 0.6679, 0.0136], ["N", 0.3347, 0.9996, 0.0144], ["N", 0.1676, 0.165, 0.0145], ["N", 0.34, 0.5017, 0.0156], ["N", 0.5028, 0.8365, 0.0144], ["N", 0.5049, 0.3323, 0.0148], ["N", 0.6751, 0.6728, 0.0147], ["N", 0.8349, 0.0018, 0.0144], ["N", 0.6714, 0.169, 0.0142], ["N", 0.8406, 0.501, 0.0139], ["N", 0.0063, 0.8341, 0.0142], ["N", 0.004, 0.3338, 0.0125], ["Ga", 0.1669, 0.6669, 0.0574], ["Ga", 0.3331, 0.9995, 0.0577], ["Ga", 0.1666, 0.1661, 0.0578], ["Ga", 0.3341, 0.5002, 0.0584], ["Ga", 0.5006, 0.834, 0.0578], ["Ga", 0.5007, 0.3327, 0.0579], ["Ga", 0.6684, 0.6682, 0.0579], ["Ga", 0.8336, 0.0004, 0.0577], ["Ga", 0.6675, 0.1673, 0.0576], ["Ga", 0.8344, 0.5001, 0.0573], ["Ga", 0.001, 0.8333, 0.0575], ["Ga", 0.0001, 0.3335, 0.057], ["N", 0.0, 0.5, 0.0721], ["N", 0.1667, 0.8333, 0.0721], ["N", 0.0, 0.0, 0.0721], ["N", 0.1667, 0.3333, 0.0721], ["N", 0.3333, 0.6667, 0.0721], ["N", 0.3333, 0.1667, 0.0721], ["N", 0.5, 0.5, 0.0721], ["N", 0.6667, 0.8333, 0.0721], ["N", 0.5, 0.0, 0.0721], ["N", 0.6667, 0.3333, 0.0721], ["N", 0.8333, 0.6667, 0.0721], ["N", 0.8333, 0.1667, 0.0721], ["Ga", 0.0, 0.5, 0.1158], ["Ga", 0.1667, 0.8333, 0.1158], ["Ga", 0.0, 0.0, 0.1158], ["Ga", 0.1667, 0.3333, 0.1158], ["Ga", 0.3333, 0.6667, 0.1158], ["Ga", 0.3333, 0.1667, 0.1158], ["Ga", 0.5, 0.5, 0.1158], ["Ga", 0.6667, 0.8333, 0.1158], ["Ga", 0.5, 0.0, 0.1158], ["Ga", 0.6667, 0.3333, 0.1158], ["Ga", 0.8333, 0.6667, 0.1158], ["Ga", 0.8333, 0.1667, 0.1158], ["N", 0.1667, 0.6667, 0.13], ["N", 0.3333, 1.0, 0.13], ["N", 0.1667, 0.1667, 0.13], ["N", 0.3333, 0.5, 0.13], ["N", 0.5, 0.8333, 0.13], ["N", 0.5, 0.3333, 0.13], ["N", 0.6667, 0.6667, 0.13], ["N", 0.8333, 1.0, 0.13], ["N", 0.6667, 0.1667, 0.13], ["N", 0.8333, 0.5, 0.13], ["N", 0.0, 0.8333, 0.13], ["N", 1.0, 0.3333, 0.13], ["Ga", 0.1667, 0.6667, 0.1736], ["Ga", 0.3333, 1.0, 0.1736], ["Ga", 0.1667, 0.1667, 0.1736], ["Ga", 0.3333, 0.5, 0.1736], ["Ga", 0.5, 0.8333, 0.1736], ["Ga", 0.5, 0.3333, 0.1736], ["Ga", 0.6667, 0.6667, 0.1736], ["Ga", 0.8333, 1.0, 0.1736], ["Ga", 0.6667, 0.1667, 0.1736], ["Ga", 0.8333, 0.5, 0.1736], ["Ga", 0.0, 0.8333, 0.1736], ["Ga", 1.0, 0.3333, 0.1736], ["N", 0.0, 0.5, 0.1879], ["N", 0.1667, 0.8333, 0.1879], ["N", 0.0, 0.0, 0.1879], ["N", 0.1667, 0.3333, 0.1879], ["N", 0.3333, 0.6667, 0.1879], ["N", 0.3333, 0.1667, 0.1879], ["N", 0.5, 0.5, 0.1879], ["N", 0.6667, 0.8333, 0.1879], ["N", 0.5, 0.0, 0.1879], ["N", 0.6667, 0.3333, 0.1879], ["N", 0.8333, 0.6667, 0.1879], ["N", 0.8333, 0.1667, 0.1879], ["Ga", 0.0, 0.5, 0.2315], ["Ga", 0.1667, 0.8333, 0.2315], ["Ga", 0.0, 0.0, 0.2315], ["Ga", 0.1667, 0.3333, 0.2315], ["Ga", 0.3333, 0.6667, 0.2315], ["Ga", 0.3333, 0.1667, 0.2315], ["Ga", 0.5, 0.5, 0.2315], ["Ga", 0.6667, 0.8333, 0.2315], ["Ga", 0.5, 0.0, 0.2315], ["Ga", 0.6667, 0.3333, 0.2315], ["Ga", 0.8333, 0.6667, 0.2315], ["Ga", 0.8333, 0.1667, 0.2315], ["N", 0.1667, 0.6667, 0.2458], ["N", 0.3333, 1.0, 0.2458], ["N", 0.1667, 0.1667, 0.2458], ["N", 0.3333, 0.5, 0.2458], ["N", 0.5, 0.8333, 0.2458], ["N", 0.5, 0.3333, 0.2458], ["N", 0.6667, 0.6667, 0.2458], ["N", 0.8333, 1.0, 0.2458], ["N", 0.6667, 0.1667, 0.2458], ["N", 0.8333, 0.5, 0.2458], ["N", 0.0, 0.8333, 0.2458], ["N", 1.0, 0.3333, 0.2458], ["H", 0.3333, 1.0, 0.2685], ["H", 0.1667, 0.1667, 0.2685], ["H", 0.3333, 0.5, 0.2685], ["H", 0.5, 0.8333, 0.2685], ["H", 0.6667, 0.6667, 0.2685], ["H", 0.6667, 0.1667, 0.2685], ["H", 0.8333, 0.5, 0.2685], ["H", 0.0, 0.8333, 0.2685], ["H", 1.0, 0.3333, 0.2685], ["O", 0.9148, 0.361, 0.9033], ["Lu", 0.7455, 0.2671, 0.873], ["Lu", 0.1561, 0.9968, 0.9357], ["O", 0.3098, 0.1389, 0.6681], ["Lu", 0.5078, 0.2184, 0.9307], ["O", 0.8678, 0.6245, 0.8369], ["O", 0.5227, 0.5106, 0.9621], ["Lu", 0.9847, 0.7555, 0.873], ["O", 0.1806, 0.817, 0.6647], ["O", 0.1852, 0.6116, 0.7178], ["O", 0.6591, 0.3714, 0.898], ["O", 0.8112, 0.6841, 0.6628], ["Hf", 0.1288, 0.9366, 0.8125], ["O", 0.8014, 0.6453, 0.9007], ["Lu", 0.4443, 0.258, 0.8126], ["O", 0.9688, 0.8619, 0.7797], ["O", 0.6962, 0.7466, 0.7622], ["Lu", 0.5958, 0.5174, 0.8828], ["O", 0.2737, 0.0835, 0.7813], ["O", 0.6686, 0.3636, 0.6679], ["O", 0.2061, 0.851, 0.8444], ["O", 0.9623, 0.9044, 0.8392], ["Lu", 0.0129, 0.2918, 0.8196], ["Lu", 0.9539, 0.5356, 0.8082], ["O", 0.3405, 0.6305, 0.8541], ["O", 0.5478, 0.1724, 0.8425], ["Lu", 0.6504, 0.0924, 0.6985], ["Hf", 0.8108, 0.55, 0.6898], ["O", 0.1883, 0.3511, 0.8491], ["O", 0.831, 0.1615, 0.6681], ["O", 0.5923, 0.0995, 0.903], ["Hf", 0.2613, 0.2386, 0.8754], ["O", 0.4646, 0.6519, 0.7302], ["O", 0.0748, 0.1883, 0.8967], ["O", 0.5061, 0.9041, 0.8446], ["O", 0.0745, 0.043, 0.7255], ["Lu", 0.9062, 0.0173, 0.8719], ["O", 0.5071, 0.9218, 0.7267], ["O", 0.1396, 0.3472, 0.6701], ["O", 0.3596, 0.3536, 0.7258], ["O", 0.0593, 0.2833, 0.7303], ["Hf", 0.6548, 0.0082, 0.9358], ["O", 0.6672, 0.8552, 0.9588], ["O", 0.8284, 0.1565, 0.9562], ["O", 0.868, 0.3146, 0.7842], ["O", 0.2391, 0.8951, 0.7251], ["O", 0.5415, 0.1888, 0.7213], ["Lu", 0.3361, 0.5079, 0.6958], ["Hf", 0.52, 0.7719, 0.876], ["O", 0.6515, 0.4705, 0.7243], ["Lu", 0.515, 0.5189, 0.7558], ["O", 0.3863, 0.8154, 0.903], ["Hf", 0.8872, 0.8737, 0.7419], ["Lu", 0.3059, 0.7481, 0.8156], ["O", 0.3084, 0.091, 0.8986], ["O", 0.3457, 0.6565, 0.9598], ["O", 0.437, 0.3825, 0.8503], ["Lu", 0.1388, 0.9519, 0.6896], ["Lu", 0.334, 0.8056, 0.6932], ["O", 0.6849, 0.3439, 0.9585], ["Lu", 0.6325, 0.0709, 0.8136], ["Hf", 0.7276, 0.365, 0.7519], ["O", 0.8171, 0.0067, 0.7236], ["Lu", 0.4758, 0.3038, 0.6932], ["O", 0.2086, 0.5042, 0.913], ["Hf", 0.5478, 0.8187, 0.76], ["Hf", 0.8775, 0.1683, 0.7571], ["O", 0.2475, 0.1159, 0.839], ["Lu", 0.3998, 0.994, 0.8719], ["Lu", 0.0256, 0.3049, 0.9328], ["O", 0.0158, 0.1609, 0.7848], ["O", 0.5275, 0.6428, 0.9075], ["Lu", 0.4117, 0.0359, 0.7535], ["O", 0.4967, 0.9828, 0.666], ["O", 0.3551, 0.6633, 0.6649], ["O", 0.5148, 0.0256, 0.9594], ["O", 0.1835, 0.83, 0.9561], ["O", 0.6032, 0.6774, 0.8474], ["O", 0.3217, 0.3691, 0.7894], ["Lu", 0.1173, 0.5033, 0.8712], ["O", 0.0299, 0.5136, 0.9562], ["O", 0.001, 0.9937, 0.6639], ["Lu", 0.0735, 0.7055, 0.7439], ["O", 0.9089, 0.512, 0.7255], ["O", 0.923, 0.402, 0.8452], ["O", 0.9363, 0.7585, 0.7164], ["O", 0.7168, 0.9239, 0.8982], ["O", 0.9858, 0.9108, 0.9019], ["Lu", 0.9894, 0.1376, 0.6914], ["Lu", 0.1945, 0.2165, 0.7569], ["O", 0.148, 0.5258, 0.8138], ["O", 0.5701, 0.4999, 0.8018], ["O", 0.9814, 0.9756, 0.9596], ["O", 0.9539, 0.5105, 0.6665], ["O", 0.4433, 0.6707, 0.7926], ["O", 0.4475, 0.9119, 0.785], ["O", 0.8486, 0.6643, 0.9592], ["O", 0.7151, 0.0016, 0.7775], ["O", 0.8142, 0.5424, 0.7767], ["O", 0.1303, 0.7522, 0.7905], ["Hf", 0.3764, 0.4995, 0.937], ["O", 0.8039, 0.2565, 0.7269], ["Lu", 0.0135, 0.424, 0.7027], ["Lu", 0.8053, 0.7988, 0.9332], ["Lu", 0.7626, 0.6921, 0.8083], ["O", 0.3954, 0.3626, 0.9082], ["O", 0.3297, 0.1543, 0.9599], ["O", 0.0797, 0.6562, 0.8979], ["Lu", 0.8441, 0.5015, 0.9297], ["Hf", 0.3917, 0.512, 0.8238], ["O", 0.2019, 0.3474, 0.9603], ["Hf", 0.2179, 0.6896, 0.9322], ["O", 0.4692, 0.4713, 0.6676], ["O", 0.5788, 0.2216, 0.7809], ["O", 0.8213, 0.125, 0.8434]]}, "definitions": "The barrier for holes is the channel's valence edge less the insulator's, and that for electrons is the insulator's conduction edge less the channel's. By our own rule, the glass's valence edge passes over one filled level for every 20 anions, which in oxides usually puts it 0.2 to 0.7 eV under the highest, and with nitrogen can put it further. Its conduction edge passes over up to as many empty levels that are spread over fewer than ten atoms.", "run_times": ["r²SCAN and HSE06 on the channel's crystal (4 atoms): 11 s on 16 vCPUs (Intel Xeon).", "melt, quench and vibrations of the glass with PET-MAD, 6 runs (98 atoms): 1,496 to 2,487 s each on 4 vCPUs (AMD EPYC, Intel Xeon).", "r²SCAN relaxation of the glass in the DFT code, 6 runs (98 atoms): 164 to 827 s each on 16 vCPUs (AMD EPYC, Intel Xeon).", "levels of the glass in the DFT code, once with HSE06 and twice with dielectric-dependent PBE0, 6 runs (98 atoms): 479 to 1,295 s each on 16 vCPUs (AMD EPYC, Intel Xeon).", "melt and quench of the insulator on the channel with PET-MAD, 10 runs (283 atoms): 950 to 2,119 s each on 16 vCPUs (AMD EPYC, Intel Xeon).", "r²SCAN relaxation of the stack in the DFT code, 10 runs (373 atoms): 383 to 967 s each on 16 vCPUs (AMD EPYC, Intel Xeon)."]}